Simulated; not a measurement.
{"material": "amorphous Ge₃₂Sb₁₅Se₂₈Te₂₅", "nominal_atomic_percent": {"Ge": 32.0, "Sb": 15.0, "Se": 28.0, "Te": 25.0}, "how_its_cells_were_made": "A learned potential (a NEP) cooled 6 melts of about 100 atoms (starting temperature 1200 K) at 0.7 K/ps, under 0.3 GPa, and another, PET-MAD, annealed them. VASP, in r²SCAN+rVV10 without spin, then relaxed each glass's atoms and volume at 0 K. The melts were cooled under a load, which was chosen to bring six trial glasses near their measured densities. So fast a quench leaves more disorder than a real glass has, and the composition may really crystallise or unmix.", "cell": "Number 3 of 6. One cell's values scatter about the glass's.", "atoms_in_the_cell": {"Ge": 32, "Sb": 14, "Se": 28, "Te": 25}, "structure": {"method": "A learned potential's quench, last relaxed in r²SCAN+rVV10 by our DFT code.", "cubic_cell_side_angstrom": 14.293, "positions_angstrom": {"Ge": [[5.23, 13.85, 2.51], [7.7, 7.9, 0.35], [5.87, 6.9, 7.11], [9.12, 2.66, 0.53], [9.1, 13.18, 1.68], [0.91, 12.6, 9.51], [2.38, 5.68, 6.08], [0.64, 4.63, 4.43], [13.39, 0.28, 11.28], [7.86, 6.47, 3.69], [13.5, 6.87, 11.19], [5.21, 8.75, 10.16], [10.45, 13.46, 12.77], [1.24, 5.44, 11.24], [11.68, 6.76, 6.88], [7.74, 10.83, 7.38], [13.95, 5.35, 0.29], [4.42, 5.14, 9.84], [11.35, 4.06, 2.85], [11.68, 7.01, 9.42], [9.25, 13.85, 7.76], [8.94, 9.37, 11.69], [7.93, 11.64, 14.21], [0.99, 12.03, 7.11], [7.79, 5.89, 10.71], [1.45, 9.9, 4.41], [13.56, 12.58, 2.33], [5.44, 2.87, 6.54], [7.28, 2.78, 2.29], [8.99, 10.03, 3.45], [9.11, 9.3, 5.87], [12.65, 10.18, 11.85]], "Sb": [[2.84, 2.96, 10.38], [2.71, 2.6, 13.46], [12.64, 1.76, 3.52], [12.83, 3.71, 9.02], [5.76, 4.14, 13.5], [2.08, 1.27, 4.63], [0.76, 9.29, 0.62], [2.21, 12.87, 14.21], [6.28, 12.48, 10.54], [5.79, 0.63, 8.2], [4.55, 7.84, 3.27], [2.39, 9.01, 12.47], [3.5, 11.57, 3.92], [11.72, 0.59, 7.17]], "Se": [[10.56, 0.94, 4.88], [5.47, 6.21, 11.85], [13.94, 11.6, 14.24], [7.61, 0.36, 3.03], [10.6, 0.64, 0.72], [0.6, 0.72, 9.45], [10.99, 9.28, 10.11], [9.93, 10.39, 13.84], [8.21, 1.57, 8.48], [10.5, 11.88, 3.22], [7.41, 7.99, 9.32], [2.94, 13.08, 6.33], [4.89, 1.34, 10.55], [10.81, 4.34, 0.56], [6.24, 4.61, 8.3], [8.6, 6.98, 6.06], [3.59, 7.1, 8.75], [7.9, 12.83, 6.04], [1.14, 9.67, 6.78], [7.99, 13.68, 12.78], [5.01, 9.49, 5.18], [1.92, 7.68, 3.66], [13.66, 10.29, 3.34], [1.68, 13.39, 2.56], [6.54, 5.72, 1.11], [4.65, 1.17, 4.24], [12.93, 12.33, 10.33], [13.55, 3.0, 5.61]], "Te": [[12.72, 7.61, 13.7], [0.44, 9.12, 10.39], [9.31, 6.89, 12.69], [13.03, 6.1, 3.21], [5.99, 10.41, 12.56], [13.13, 12.85, 5.84], [8.98, 11.87, 9.56], [3.55, 10.38, 1.14], [6.78, 10.69, 2.27], [14.29, 5.94, 8.01], [1.76, 3.21, 2.5], [5.21, 10.82, 8.34], [4.83, 5.39, 4.72], [8.12, 3.02, 12.41], [9.81, 7.81, 2.22], [2.19, 6.2, 13.73], [10.98, 1.23, 11.04], [8.96, 4.0, 4.12], [2.76, 3.02, 6.99], [10.21, 4.71, 9.33], [2.85, 12.0, 11.15], [13.39, 3.84, 11.91], [11.62, 9.46, 6.38], [4.56, 0.53, 14.13], [0.3, 0.91, 13.64]]}}, "density": {"method": "The volume that VASP's r²SCAN+rVV10 gave after the learned potential's quench.", "known_error": "It was about 4% under the measured density in 32 chalcogenide glasses and films.", "g_per_cm3": 5.36}, "thermal_conductivity": {"method": "Calculated by the harmonic theory of Allen and Feldman, in r²SCAN+rVV10 without spin, by our plane-wave PAW DFT code. That relaxed the cell's atoms again at its volume, to 0.003 eV/Å, and found its force constants by perturbation theory, at 300 eV and Γ. They were interpolated to 4×4×4 wavevectors. The long-ranged forces of the Born charges are left out in this cell, where the filled and empty levels at that k-point, which may be a defect's, lie within 0.5 eV, and the levels there are smeared by 0.05 eV. A mode's diffusivity sums its couplings to the others by the heat flux, and we gave that sum's delta function a Gaussian's standard deviation of 0.34 meV, which is four spacings of the lower half of the modes. The modes have Bose–Einstein statistics, and the structure is frozen at every temperature. Anharmonicity, the long free paths of sound waves, any electrons' heat and a film's interfaces are left out.", "known_error": "It usually reads low, and it failed its check on changes. For about 35 chalcogenide glasses and films at room temperature, it gave a median of about 0.75 of the measured value, and 0.6 to 1.15 for eight in ten. Most bulk selenides read about 0.7, as did Ge₂Sb₂Te₅, the best-measured film, while one laboratory's films and two Te-rich glasses mostly read high. It followed the changes among bulk Ge–Ga–Se glasses, but among like tellurides it did worse than assuming none. Other temperatures are unchecked, and many such glasses soften or crystallise below 600 K.", "at_300_k_w_per_m_k": 0.171, "along_x_y_and_z_at_300_k_w_per_m_k": [0.146, 0.183, 0.185], "by_temperature_w_per_m_k": {"100 K": 0.157, "150 K": 0.166, "200 K": 0.169, "250 K": 0.171, "300 K": 0.171, "400 K": 0.172, "500 K": 0.173, "600 K": 0.173}}, "run_times": ["r²SCAN+rVV10 relaxation, perturbation theory and Allen–Feldman sums in our DFT code (99 atoms): 861 s on 16 vCPUs (AMD EPYC)."]}